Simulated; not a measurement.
{"formula": "RbMnIO6", "space_group": "P312", "property": "magnetic ground state among collinear orders", "method": {"name": "r²SCAN", "program": "dft", "known_error": "On insulators without a U in our tests, it told rightly whether a magnet has a net moment or is an antiferromagnet in 124 of 135, missed measured ordered moments by 0.4 μB on average, and gave an order to 9 of 22 that really have none. Its competing phases and elements may have used any of our builds. Put on one zero, their energies agreed within 0.13 meV per atom in nine of ten, but about one magnetic run in fifty ended in another state."}, "notes": ["The moments are spins alone, and a site's is that within a sphere whose radius is about 0.4 of its atom's shortest bond.", "The values with spin–orbit coupling rest on a further run, with no atom moved and the spins started along c. All the others leave it out.", "The nearest spins form triangles, whose three spins can't all be opposed. So a non-collinear order, which this search leaves out, may be lower."], "caution": "Some of these results are doubtful; see the notes after them.", "structure": {"cell": {"a": 5.033, "c": 6.413}, "sites": [["Rb", "1a", 0, 0, 0], ["Mn", "1d", "1/3", "2/3", 0.5], ["I", "1f", "2/3", "1/3", 0.5], ["O", "6l", 0.3813, 0.0019, 0.6654]], "relaxed_in": "r²SCAN", "starting_structure": "a calculated one, made by putting other elements into a structure from the Materials Project or the Crystallography Open Database and relaxing it with the learned potential PET-OMat"}, "values": {"magnetic_order": "antiferromagnetic", "kind_of_order_is_decided_in_this_method": true, "net_moment_μB_per_formula_unit": 0.0, "site_moments_μB": {"Mn": [2.48, -2.48]}, "with_spin_orbit": {"sizes_of_spin_moments_μB": {"Mn": 2.48}}, "without_it_on_the_same_k_points": {"sizes_of_spin_moments_μB": {"Mn": 2.48}}, "list_of_orders": [{"order": "the ground state's order (spins opposed in 2/3 of the Mn–Mn pairs at 5.03 Å and none at 6.41 Å)", "energy_meV_per_magnetic_atom": -3.4}, {"order": "spins opposed in 2/3 of the Mn–Mn pairs at 5.03 Å and all at 6.41 Å", "energy_meV_per_magnetic_atom": -3.4}, {"order": "spins opposed in none of the Mn–Mn pairs at 5.03 Å and all at 6.41 Å", "energy_meV_per_magnetic_atom": 0.0}, {"order": "parallel spins", "energy_meV_per_magnetic_atom": 0}]}, "ground_state": {"method": "r²SCAN", "program": "dft", "energy_above_hull_meV_per_atom": 0}, "notes_on_the_results": {"notes": ["By their coarse meshes of k-points, the list's energies can be several meV off.", "Spins are opposed in 2/3 of the Mn–Mn pairs at 5.03 Å and in none at 6.41 Å. The spins form alternating (100) layers, 4.4 Å apart.", "This is the lowest state found from five collinear starts. The list's distances and energies, per Mn, are from rougher runs with fewer k-points, on the structure relaxed from parallel spins. With the full k-points, and relaxed only where that promised a gain, this state lies 3.4 meV per Mn below parallel spins. Relaxing this order promised next to no gain, so its structure is the one to which the parallel start relaxed. The list leaves out the state without moments, which lies at +2379.", "Without a U, the gap in r²SCAN of a compound with moments on an open d shell can be several times too narrow."]}}